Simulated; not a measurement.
{"formula": "Nd2Ti2O5S2", "space_group": "I4/mmm", "property": "dielectric response", "method": {"name": "r²SCAN perturbation theory, at 0 K", "program": "our DFT code", "known_error": "In our tests against measurements, in r²SCAN, electronic permittivities over 5, in transition metals' compounds, were typically 16% too high (12 crystals), and static ones over 40 were from 6 to 130% too high, the largest worst (8, mostly measured at room temperature); in oxides with 4f in the core, three electronic ones were within 7%."}, "notes": ["In our tests on crystals that have gaps under 1.5 eV and no Pb or Bi, the electronic permittivity was up to 40% off.", "The indices and the reflectance, at normal incidence, hold well below the gap and above the vibrations, and the polarisability is by Clausius and Mossotti's relation. A single permittivity is a mean over directions, and the single index and the reflectance follow from the mean electronic permittivity. The principal indices are listed lowest first, and the birefringence is their spread.", "Tensors have x along a and y in the plane of a and b, and a Born tensor is that of the atom at its site's listed position, with a row for each direction of the field. An element's sites are numbered in the structure's order.", "The listed frequencies are harmonic, at Γ and transverse, with each degenerate set given once. Stability away from Γ wasn't calculated.", "The remaining notes are on the crystal's structure and ground state.", "Nd is calculated as trivalent, with its 4f electrons held in the core, so their moment and levels are left out. Its PAW file is pslibrary's, regenerated with an added f projector that was set by agreement with VASP.", "The gap in r²SCAN is typically 20 to 30% too narrow, by our tests."], "caution": "Some of these results are doubtful; see the notes after them.", "values": {"static_permittivity": 85.9, "electronic_permittivity": 6.2, "ionic_permittivity": 79.7, "refractive_index": 2.49, "principal_refractive_indices": [2.486, 2.493, 2.493], "birefringence": 0.006, "reflectance_below_the_gap": 0.182, "electronic_polarisability_Å3_per_formula_unit": 26.1, "static_permittivity_tensor": [[117, 0, 0], [0, 117, 0], [0, 0, 23.6]], "electronic_permittivity_tensor": [[6.21, 0, 0], [0, 6.21, 0], [0, 0, 6.18]], "born_charges_e": [{"site": "Nd", "mean": 3.82, "tensor": [[4.02, 0, 0], [0, 4.02, 0], [0, 0, 3.44]]}, {"site": "Ti", "mean": 6.61, "tensor": [[6.36, 0, 0], [0, 6.36, 0], [0, 0, 7.12]]}, {"site": "O1", "mean": -3.3, "tensor": [[-0.81, 0, 0], [0, -0.81, 0], [0, 0, -8.27]]}, {"site": "O2", "mean": -3.15, "tensor": [[-2.05, 0, 0], [0, -5.35, 0], [0, 0, -2.04]]}, {"site": "S", "mean": -2.49, "tensor": [[-2.57, 0, 0], [0, -2.57, 0], [0, 0, -2.33]]}], "infrared_active_frequencies_cm-1": [86, 169, 201, 210, 236, 250, 433, 481, 887], "permittivity_that_each_adds": [57.5, 2.25, 13.7, 2.3, 1.02, 1.07, 0.65, 0.54, 0.59], "other_optical_frequencies_cm-1": [63, 100, 118, 217, 273, 273, 295, 307, 356, 480, 575], "highest_polar_longitudinal_frequency_cm-1": 1027}, "structure": {"cell": {"a": 3.847, "c": 23.306}, "sites": [["Nd", "4e", 0, 0, 0.3349], ["Ti", "4e", 0, 0, 0.0769], ["O", "2a", 0, 0, 0], ["O", "8g", 0, 0.5, 0.0958], ["S", "4e", 0, 0, 0.2032]], "relaxed_in": "r²SCAN", "starting_structure": "a measured one from the Crystallography Open Database"}, "ground_state": {"method": "r²SCAN", "program": "our DFT code", "energy_above_hull_meV_per_atom": 0, "magnetic_order_without_4f_moments": "none"}, "notes_on_the_results": {"notes": ["The least direct gap is only 1.20 eV in r²SCAN, whose gaps are usually too narrow, so the electronic permittivity and the figures that grow with it may be too large. In our tests r²SCAN's ε∞ was 7% above measurement in GaAs, but 29% in Cu₂O, whose band edge has d states.", "Of the 79.7 that the ions add to the mean permittivity, 57.5 comes from the vibration at 86 cm⁻¹ (kinetic energy 74% Ti, 12% Nd and 10% O) and 13.7 from that at 201 cm⁻¹ (84% O and 14% Nd). The polar vibrations' mean frequency, weighted by what each adds and taken over inverse squares, is 98 cm⁻¹.", "The lowest optical vibration's kinetic energy is 65% Nd, 15% Ti and 11% O, and the highest one's 89% O and 10% Ti.", "The structure's symmetry forbids piezoelectricity."]}, "run_times": {"this_property": ["Our DFT code, r²SCAN DFPT Γ-point phonons, permittivity and Born charges with their ground state (11 atoms, 128 k-points, 512-point k-mesh for the field's response in a reduced basis, 1,536-point k-mesh for the sum of the electric susceptibility): 11 min on 16 vCPUs (AMD EPYC)."]}}